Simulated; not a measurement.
{"formula": "BaSr2Al2P4", "space_group": "C2/m", "property": "effective masses", "method": {"name": "r²SCAN+rVV10 without spin–orbit coupling or phonons, as the bare bands' conductivity masses, averaged over each edge's carriers at 300 K", "program": "The DFT code and BoltzTraP2 26.3.1", "known_error": "In our tests against HSE06 with spin–orbit coupling, r²SCAN's mean masses were 8% off for the electrons of 12 semiconductors and 13% off for the holes of nine, which were mostly too light."}, "notes": ["A carrier's mass is the harmonic mean over directions.", "The distance to the next band is the least at one k-point, among the states within 0.1 eV of the edge.", "Coordinates of k are in the reciprocal axes of the conventional cell."], "caution": "The crystal's structure or ground state is in some doubt; see the notes after the results.", "values": {"electron_mass_mₑ": 0.39, "electron_masses_by_direction_mₑ": {"along b": 0.17, "at 13° from c": 0.99, "at 13° from the normal to the bc plane": 1.4}, "electron_density_of_states_mass_mₑ": 0.58, "effective_density_of_conduction_states_at_300_K_per_cm3": 1.1e+19, "conduction_bottom_at": "zone-boundary point k = (1, 0, 0)", "distance_to_the_next_conduction_band_eV": 0.82, "hole_mass_mₑ": 0.54, "hole_masses_by_direction_mₑ": {"at 10° from c": 0.37, "along b": 0.52, "at 10° from the normal to the bc plane": 1.2}, "hole_density_of_states_mass_mₑ": 0.99, "effective_density_of_valence_states_at_300_K_per_cm3": 2.5e+19, "valence_top_at": "near k = (1, 0.14, 0)", "distance_to_the_next_valence_band_eV": 0.36}, "structure": {"cell": {"a": 16.608, "b": 4.011, "c": 8.479, "beta": 119.95}, "sites": [["Ba", "2a", 0, 0, 0], ["Sr", "4i", 0.1148, 0, 0.6508], ["Al", "4i", 0.3286, 0, 0.6201], ["P", "4i", 0.2246, 0, 0.2893], ["P", "4i", 0.4813, 0, 0.689]], "relaxed_in": "r²SCAN+rVV10", "starting_structure": "a calculated one from the Alexandria database"}, "ground_state": {"method": "r²SCAN+rVV10", "program": "dft", "energy_above_hull_meV_per_atom": 120, "magnetic_order": "none"}, "notes_on_the_results": {"notes": ["The remaining notes are on the crystal's structure and ground state.", "At its size, the gap in r²SCAN+rVV10 is typically 20 to 40% too narrow, by our tests, and can be under half the real one."]}, "run_times": {"this_property": ["r²SCAN+rVV10 single point with band energies, 6 runs (9 atoms, 108 k-points): from 6 s (bands at 101 k-points) to 11 s (bands at 320 k-points) on 16 vCPUs (AMD EPYC), summing to 47 s.", "r²SCAN+rVV10 single point with band energies (9 atoms, 108 k-points, bands at 1 k-point): 9 s on 4 vCPUs (AMD EPYC).", "BoltzTraP2, band interpolation and Boltzmann transport (9 atoms, 3 bands, 654 irreducible k-points): 27 s on 4 vCPUs (AMD EPYC).", "Together these used 15 vCPU-minutes."]}}